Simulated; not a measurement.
{"formula": "Yb2NiRuO6", "space_group": "C2/m", "property": "relaxed structure and formation energy", "method": {"name": "r²SCAN+U (U = 2.4 eV on Ni)", "program": "our DFT code", "known_error": "On oxides and halides with a U in our tests, it missed measured formation enthalpies by 0.03 eV per atom and volumes by 1% on average."}, "notes": ["The values with spin–orbit coupling rest on a further run, with no atom moved and the spins started along c. All the others leave it out. In our tests on six compounds, our DFT code and VASP differed by 0.01 eV per atom on average in the coupling's effect on the formation energy.", "The hull is built from a list of measured and predicted phases of these elements, in the same method. Most of those were relaxed by a learned potential and then loosely by DFT, which in a few left the potential's cell as it was.", "The energies of the metals with a U, and of O₂, F₂ and Cl₂, each have a shift that is fitted to measured formation enthalpies.", "The states at the Fermi level are averaged over about 0.1 eV.", "A label such as O1 counts that element's sites, in the structure's order.", "The formation energy is relative to fcc Yb, Ni's fitted energy, hcp Ru and O₂'s fitted energy.", "r²SCAN binds trivalent Yb too weakly, by about 0.6 eV for each Yb atom beyond its usual error, and divalent YbCl₂ by 0.4, in our tests against measurement. It also puts Yb's filled 4f levels too high, which narrows the gap of a compound of divalent Yb or closes it.", "The magnetic orders were compared without spin–orbit coupling, which is strong on Ru, and can change which is lowest.", "r²SCAN+U can choose the wrong magnetic order, or give one to a crystal that really has none."], "caution": "Some of these results are doubtful; see the notes after them.", "values": {"formation_energy_eV_per_atom": -2.353, "energy_above_hull_meV_per_atom": 83, "band_gap_eV": 0.0, "states_at_fermi_level_per_eV_per_atom": 0.89, "unenhanced_sommerfeld_coefficient_mJ_per_K2_per_mol_of_atoms": 2.1, "density_g_per_cm3": 8.81, "volume_Å3_per_atom": 11.35, "magnetic_order": "ferrimagnetic", "kind_of_order_is_decided_in_this_method": false, "net_moment_μB_per_formula_unit": 2.0, "formation_energy_with_spin_orbit_eV_per_atom": -2.37, "band_gap_with_spin_orbit_eV": 0.0, "states_at_fermi_level_with_spin_orbit_per_eV_per_atom": 0.95, "dimensions_of_bonding": 3, "is_polar": false, "nearest_neighbours_Å": {"Ru–O": 1.96, "Ni–O": 2.01, "Yb–O": 2.23}, "neighbours": {"Yb": "7 O (5 at 2.23 to 2.30 and 2 at 2.80 Å) [5 more O at 3.18 to 3.22 Å]", "Ni": "6 O (4 at 2.01 and 2 at 2.12 Å) [NiO₆ octahedron, angles 85 to 95°]", "Ru": "6 O (4 at 1.96 and 2 at 1.97 Å) [RuO₆ octahedron, angles 86 to 94°]", "O1": "1 Ru at 1.97 Å, 1 Ni at 2.12 Å and 3 Yb (1 at 2.23 and 2 at 2.80 Å)", "O2": "1 Ru at 1.96 Å, 1 Ni at 2.01 Å (Ru–O–Ni 149°) and 2 Yb at 2.28 and 2.30 Å"}, "shortest_distances_of_other_pairs_Å": {"Yb–Ru": 3.21, "Yb–Ni": 3.23, "Yb–Yb": 3.62, "Ni–Ru": 3.82}, "lowest_mixture_of_other_formulas": [{"formula": "Yb2Ru2O7", "space_group": "Fd-3m", "share_of_atoms": 0.55, "formation_energy_eV_per_atom": -2.363, "structure_is_from": "the Materials Project"}, {"formula": "Yb2O3", "space_group": "Ia-3", "share_of_atoms": 0.25, "formation_energy_eV_per_atom": -3.558, "structure_is_from": "the Materials Project"}, {"formula": "NiO", "space_group": "Fm-3m", "share_of_atoms": 0.2, "formation_energy_eV_per_atom": -1.234, "structure_is_from": "the Materials Project"}], "energy_above_that_mixture_meV_per_atom": 83}, "structure": {"cell": {"a": 9.446, "b": 5.381, "c": 5.431, "beta": 124.7}, "sites": [["Yb", "4i", 0.2494, 0, 0.7221], ["Ni", "2a", 0, 0, 0], ["Ru", "2d", 0, 0.5, 0.5], ["O", "4i", 0.2603, 0, 0.1423], ["O", "8j", 0.0691, 0.2515, 0.3238]], "relaxed_in": "r²SCAN+U (U = 2.4 eV on Ni)", "before_relaxation": {"source": "a calculated one from the Open Quantum Materials Database", "space_group": "C2/m", "cell": {"a": 9.258, "b": 5.339, "c": 5.439, "beta": 125.35}, "sites": [["Yb", "4i", 0.2506, 0, 0.7318], ["Ni", "2a", 0, 0, 0], ["Ru", "2d", 0, 0.5, 0.5], ["O", "4i", 0.2577, 0, 0.1555], ["O", "8j", 0.0584, 0.2512, 0.3145]]}}, "notes_on_the_results": {"notes": ["DFT reaches this structure both by itself and after a learned potential has taken the relaxation's first steps. No distortion of lower symmetry was looked for, except any that an order of spins or orbitals brings, so the crystal may be unstable against one.", "Through its 7 O, Yb shares edges with 4 Yb, 3 Ni and 3 Ru, and corners with 2 Yb, 1 Ni and 1 Ru. Through its 6 O, Ni shares edges with 6 Yb, and corners with 2 Yb and 6 Ru. Through its 6 O, Ru shares edges with 6 Yb, and corners with 2 Yb and 6 Ni.", "Another structure of this formula, one built by analogy with a form of Nd₂NiRuO₆, in space group P2_1/c, lies 60 meV per atom below the crystal. That structure has a formation energy of −2.414 eV per atom and 11.2 Å³ per atom, and is listed with 20 atoms in its primitive cell. On its own mesh of k-points, that structure's gap is 0.1 eV in r²SCAN+U (a full calculation may find another magnetic order, and a gap that differs by about 1 eV).", "The magnetic order is undecided, since the lowest states are too close to rank with confidence.", "Occupations of the d shells' natural orbitals, out of 1 for each spin, with U = 2.4 eV on Ni: Ni, majority 0.99 × 4, 0.98 and minority 1.00, 0.99 × 2, 0.16, 0.14.", "The electrons with a U may settle in several states, and this is the lowest that a search found in this cell.", "The crystal comes out as a metal with its U, which suits insulators: a U favours moments, and an order of charges or orbitals that would open a gap can be missed."]}, "run_times": {"relaxation_and_ground_state": ["The learned potential PET-OMat, first guess at the structure, which DFT may not use (10 atoms): 12 s on 4 vCPUs (AMD EPYC).", "Our DFT code, r²SCAN+U single point, 12 runs (10 atoms): from 29 s (48 k-points, spin-polarised, light settings) to 7.1 min (6×6×6 k-mesh, spin-polarised, light settings) on 4 vCPUs, summing to 19 min.", "Our DFT code, r²SCAN+U single point, 13 runs (spin-polarised): from 25 s (20 atoms, 108 k-points, light settings) to 5.8 min (20 atoms, 450 k-points) on 16 vCPUs, summing to 21 min.", "Our DFT code, r²SCAN+U single point (20 atoms, 450 k-points, spin-polarised): 14 min on 32 vCPUs (AMD EPYC).", "Our DFT code, r²SCAN+U search for the lowest filling of the orbitals, 3 runs (10 atoms, spin-polarised, light settings): from 16 s (3×3×3 k-mesh) to 1.9 min (24 k-points) on 4 vCPUs, summing to 2.6 min.", "Our DFT code, r²SCAN+U relaxation, 4 runs (spin-polarised): from 38 s (10 atoms, 5×5×5 k-mesh, 6 steps) to 9.5 min (20 atoms, 180 k-points, 8 steps) on 16 vCPUs, summing to 21 min.", "Our DFT code, r²SCAN+U relaxation (20 atoms, 180 k-points, spin-polarised, 10 steps): 18 min on 32 vCPUs (AMD EPYC).", "Our DFT code, r²SCAN+U single point, with its SCF unconverged (10 atoms, 6×6×6 k-mesh, spin-polarised, light settings): 10 min on 4 vCPUs (Intel Xeon).", "Our DFT code, r²SCAN+U single point, with its SCF unconverged (20 atoms, 450 k-points, spin-polarised): 7.5 min on 16 vCPUs (AMD EPYC).", "Our DFT code, r²SCAN+U relaxation, with its SCF unconverged (20 atoms, 180 k-points, spin-polarised): 6.8 min on 16 vCPUs (Intel Xeon).", "Our DFT code, r²SCAN+U single point with band energies, 2 runs (10 atoms, 900 k-points, spin-polarised): 93 s (bands at 10 k-points) and 3.0 min (bands at 476 k-points) on 16 vCPUs.", "Our DFT code, r²SCAN+U single point with density of states (10 atoms, 162 k-points, 1,296-point k-mesh for the density of states, spin-polarised): 64 s on 16 vCPUs (Intel Xeon).", "Our DFT code, r²SCAN+U+SOC single point with density of states (10 atoms, 162 k-points, 1,296-point k-mesh for the density of states): 5.5 min on 16 vCPUs (Intel Xeon).", "Together these used 37 vCPU-hours."]}}